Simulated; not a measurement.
{"formula": "Ba3Si6O12N2", "space_group": "P-3", "property": "electric field gradients and quadrupole couplings", "method": {"name": "r²SCAN", "program": "dft", "known_error": "In our tests on 74 crystals, 83 quadrupole couplings of various elements lay typically 10% from the measured ones, and within 25% four times in five, though small ones can be far off."}, "notes": ["The gradients are for atoms at rest. Vzz is the tensor's principal value of largest size. A coupling is the size of eQVzz/h, for the isotope's tabulated quadrupole moment Q (Stone, IAEA, INDC(NDS)-0833, 2021). A site's number counts its element's sites in the structure's order.", "The remaining notes are on the crystal's structure and ground state.", "The gap in r²SCAN is typically 20 to 30% too narrow, by our tests."], "structure": {"cell": {"a": 7.521, "c": 6.487}, "sites": [["Ba", "1a", 0, 0, 0], ["Ba", "2d", "1/3", "2/3", 0.102], ["Si", "6g", 0.1713, 0.4068, 0.6103], ["O", "6g", 0.0154, 0.3178, 0.4101], ["O", "6g", 0.0615, 0.3607, 0.8284], ["N", "2d", "1/3", "2/3", 0.5648]], "relaxed_in": "r²SCAN", "starting_structure": "a calculated one from the Materials Project"}, "values": {"sites": {"Ba1": {"Vzz_1e21_V_per_m2": 18.8, "asymmetry": 0.0, "isotope": "137Ba", "quadrupole_coupling_size_MHz": 107, "highest_NQR_line_MHz": 53.7}, "Ba2": {"Vzz_1e21_V_per_m2": 1.96, "asymmetry": 0.0, "isotope": "137Ba", "quadrupole_coupling_size_MHz": 11.2, "highest_NQR_line_MHz": 5.58}, "Si": {"Vzz_1e21_V_per_m2": -3.53, "asymmetry": 0.61}, "O1": {"Vzz_1e21_V_per_m2": 7.54, "asymmetry": 0.32, "isotope": "17O", "quadrupole_coupling_size_MHz": 4.67, "highest_NQR_line_MHz": 1.37}, "O2": {"Vzz_1e21_V_per_m2": 4.07, "asymmetry": 0.17, "isotope": "17O", "quadrupole_coupling_size_MHz": 2.52, "highest_NQR_line_MHz": 0.752}, "N": {"Vzz_1e21_V_per_m2": -3.28, "asymmetry": 0.0, "Vzz_axis": "along c", "isotope": "14N", "quadrupole_coupling_size_MHz": 1.62, "highest_NQR_line_MHz": 1.22}}}, "ground_state": {"method": "r²SCAN", "program": "dft", "energy_above_hull_meV_per_atom": 0, "magnetic_order": "none"}, "notes_on_the_results": {"notes": ["By Löwdin's projections, N's p orbital along the axis of Vzz holds 1.66 electrons, and the two across it 1.49 each on average. These counts move charge from anions to cations, so they compare only between sites with like neighbours, and to about 0.03 electron. So small an imbalance says little about the gradient."]}, "run_times": {"this_property": ["r²SCAN single point with electric field gradients (23 atoms, 150 k-points): 5 s on 16 vCPUs (AMD EPYC).", "r²SCAN single point (23 atoms, 150 k-points): 8 s on 16 vCPUs (AMD EPYC).", "Together these used 3.5 vCPU-minutes."]}}